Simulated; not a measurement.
{"formula": "K2CdNp3O12", "space_group": "P-1", "property": "magnetic ground state among collinear orders", "method": {"name": "r²SCAN+U (U = 1 eV on Np)", "program": "dft", "known_error": "Our tests don't give its error for the magnetic order of a compound of Np or Pu, and it can choose the wrong order, or give one to a crystal that really has none."}, "notes": ["The moments are spins alone, and a site's is that within a sphere whose radius is about 0.4 of its atom's shortest bond.", "A label such as Np3 counts that element's sites, in the structure's order.", "The values with spin–orbit coupling rest on a further run, with no atom moved and the spins started along c. All the others leave it out. A small change in an actinide's spin doesn't show that the coupling matters little.", "The moments on neptunium are the spins alone, without the orbital moment, which opposes the spin and is usually as large or larger. The real moments on neptunium, and their order, may be quite different, or they may vanish.", "With spin–orbit coupling a gap in r²SCAN+U is usually too narrow, so it needn't be nearer the real one than the gap without.", "With a U, an order of the f orbitals can distort a crystal far more than it really does."], "caution": "Some of these results are doubtful; see the notes after them.", "values": {"magnetic_order": "ferromagnetic", "kind_of_order_is_decided_in_this_method": false, "net_moment_μB_per_formula_unit": 1.0, "magnetisation_T": 0.034, "site_moments_μB": {"Np3": 0.92, "O5": -0.04, "O6": -0.05}, "with_spin_orbit": {"sizes_of_spin_moments_μB": {"Np": {"from": 0.01, "to": 0.86}}, "net_spin_moment_μB_per_formula_unit": 0.94}, "without_it_on_the_same_k_points": {"sizes_of_spin_moments_μB": {"Np": {"from": 0.01, "to": 0.92}}, "net_spin_moment_μB_per_formula_unit": 1.0}, "list_of_orders": [{"order": "parallel spins", "energy_meV_per_magnetic_atom": 0}, {"order": "spins opposed in all of the Np3–Np3 pairs at 7.57 Å, all at 7.67 Å and all at 7.73 Å", "energy_meV_per_magnetic_atom": 0.0}, {"order": "spins opposed in all of the Np3–Np3 pairs at 7.57 Å, all at 7.67 Å and none at 7.73 Å", "energy_meV_per_magnetic_atom": 0.1}, {"order": "spins opposed in none of the Np3–Np3 pairs at 7.57 Å, none at 7.67 Å and all at 7.73 Å", "energy_meV_per_magnetic_atom": 0.1}]}, "structure": {"cell": {"a": 7.569, "b": 7.675, "c": 7.732, "alpha": 62.69, "beta": 63.36, "gamma": 63.35}, "sites": [["K", "2i", 0.4664, 0.6744, 0.695], ["Cd", "1a", 0, 0, 0], ["Np", "1b", 0, 0, 0.5], ["Np", "1c", 0, 0.5, 0], ["Np", "1d", 0.5, 0, 0], ["O", "2i", 0.0687, 0.6718, 0.7082], ["O", "2i", 0.082, 0.0556, 0.6583], ["O", "2i", 0.089, 0.6581, 0.0515], ["O", "2i", 0.2899, 0.9238, 0.3346], ["O", "2i", 0.3221, 0.3023, 0.9302], ["O", "2i", 0.341, 0.9318, 0.9229]], "relaxed_in": "r²SCAN+U (U = 1 eV on Np)", "starting_structure": "a calculated one from the Alexandria database"}, "ground_state": {"method": "r²SCAN+U", "program": "dft", "energy_above_hull_meV_per_atom": 100}, "notes_on_the_results": {"notes": ["By their coarse meshes of k-points, the list's energies can be several meV off.", "The crystal's relaxation moved far from the starting structure.", "The crystal's relaxation began in space group R-3m with 18 atoms in the primitive cell, and didn't keep that symmetry.", "The magnetic order is undecided, since the lowest states are too close to rank with confidence. One of them has opposed spins and no net moment, and the values are for another. The spins lie 7.6 Å or more apart and hardly couple, so they would be paramagnetic at all but the lowest temperatures.", "This is the lowest state found from nine collinear starts. The list's distances and energies, per magnetic atom, are from rougher runs with fewer k-points, on the structure relaxed from parallel spins. With the full k-points, and relaxed only where that promised a gain, the best other state lies within 0.1 meV per magnetic atom of it. The list leaves out further states, from +0.2 up. The atoms that count as magnetic here are 1/3 of the Np.", "The electrons with a U may settle in several states, and this is the lowest that a search found in this cell. The orbitals with a U have less symmetry than the starting structure, and the atoms were free to follow."]}}